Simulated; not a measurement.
{"formula": "La3BS6", "space_group": "Cmc2_1", "property": "electric field gradients and quadrupole couplings", "method": {"name": "r²SCAN", "program": "dft", "known_error": "In our tests on 74 crystals, 83 quadrupole couplings of various elements lay typically 10% from the measured ones, and within 25% four times in five, though small ones can be far off."}, "notes": ["The gradients are for atoms at rest. Vzz is the tensor's principal value of largest size. A coupling is the size of eQVzz/h, for the isotope's tabulated quadrupole moment Q (Stone, IAEA, INDC(NDS)-0833, 2021). A site's number counts its element's sites in the structure's order.", "The remaining notes are on the crystal's structure and ground state.", "The gap in r²SCAN is typically 20 to 30% too narrow, by our tests."], "caution": "Some of these results are doubtful; see the notes after them.", "values": {"sites": {"La1": {"Vzz_1e21_V_per_m2": 6.51, "asymmetry": 0.79, "isotope": "139La", "quadrupole_coupling_size_MHz": 32.4, "highest_NQR_line_MHz": 6.49}, "La2": {"Vzz_1e21_V_per_m2": 7.8, "asymmetry": 0.86, "isotope": "139La", "quadrupole_coupling_size_MHz": 38.9, "highest_NQR_line_MHz": 7.67}, "B": {"Vzz_1e21_V_per_m2": -0.138, "asymmetry": 0.45, "Vzz_axis": "along a", "isotope": "11B", "quadrupole_coupling_size_MHz": 0.135, "highest_NQR_line_MHz": 0.07}, "S1": {"Vzz_1e21_V_per_m2": 11.6, "asymmetry": 0.1, "isotope": "33S", "quadrupole_coupling_size_MHz": 19.5, "highest_NQR_line_MHz": 9.76}, "S2": {"Vzz_1e21_V_per_m2": 8.71, "asymmetry": 0.12, "isotope": "33S", "quadrupole_coupling_size_MHz": 14.6, "highest_NQR_line_MHz": 7.32}, "S3": {"Vzz_1e21_V_per_m2": 9.63, "asymmetry": 0.24, "isotope": "33S", "quadrupole_coupling_size_MHz": 16.2, "highest_NQR_line_MHz": 8.16}, "S4": {"Vzz_1e21_V_per_m2": -1.66, "asymmetry": 0.59, "isotope": "33S", "quadrupole_coupling_size_MHz": 2.79, "highest_NQR_line_MHz": 1.47}}}, "structure": {"cell": {"a": 11.072, "b": 13.703, "c": 6.537}, "sites": [["La", "4a", 0, 0.108, 0], ["La", "8b", 0.1845, 0.3962, 0.0666], ["B", "4a", 0, 0.3071, 0.622], ["S", "4a", 0, 0.2939, 0.3214], ["S", "4a", 0, 0.4431, 0.7262], ["S", "8b", 0.1431, 0.2472, 0.744], ["S", "8b", 0.1597, 0.0192, 0.2869]], "relaxed_in": "r²SCAN", "starting_structure": "a calculated one from the Alexandria database"}, "ground_state": {"method": "r²SCAN", "program": "dft", "energy_above_hull_meV_per_atom": 78, "magnetic_order": "none"}, "notes_on_the_results": {"notes": ["By Löwdin's projections, B's p orbital along the axis of Vzz holds 0.75 electrons, and the two across it 0.75 each on average. These counts move charge from anions to cations, so they compare only between sites with like neighbours, and to about 0.03 electron. In our tests an imbalance of under 0.2 electron followed the gradient poorly.", "Where the asymmetry is near 1, Vzz's sign and axis say little."]}, "run_times": {"this_property": ["r²SCAN single point with electric field gradients (20 atoms, 90 k-points): 42 s on 4 vCPUs (AMD EPYC).", "r²SCAN single point (20 atoms, 90 k-points): 50 s on 4 vCPUs (AMD EPYC).", "Together these used 6.1 vCPU-minutes."]}}